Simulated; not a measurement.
{"fragment": "H", "formula": "H", "covered_by": "I*, 11 in the cell, or 7.5 a nm²", "face": "θ-CuAl₂(001)", "about": "Part of a network of reactions for the thermal atomic layer deposition of CuAl2 on itself. The slab was cut from the crystal at rev-vdW-DF2's lattice (a = 6.044, c = 4.870 Å), and is 7.1 Å thick, with its lowest 55% of atoms held and Al outermost. In rev-vdW-DF2 it had the lowest surface energy of 29 endings of 9 low-index faces that aren't polar, each in its smallest cell, at chemical potentials midway between those of the film's equilibria with its two neighbouring solids. In rev-vdW-DF2's tests of this slab with Cl, CO and an adatom, a finer k-mesh than the energies' moved an energy of adsorption by up to 0.07 eV (5.8%), a wider cell (where the site was the same) by 0.02 eV (1.8%), and more held layers by 0.10 eV (8.0%), where the percentages are of those energies' mean size. The film is taken to be this form of the crystal, though it may grow in another, or be amorphous.", "method": "Plane-wave PAW DFT in our DFT code. rev-vdW-DF2 made the structures and vibrations, from starts that learned potentials proposed, and r²SCAN+rVV10, optB88-vdW and RPBE are single points on those structures. optB88-vdW is close kin to rev-vdW-DF2, so their agreement shows little. RPBE has no dispersion, so it binds large fragments too weakly, to the slab and to each other. A star marks what is adsorbed. Energies are electronic, with no zero-point energy unless they say so. PET-MAD ran with D3 dispersion. The slab is Al64Cu24, with its lowest 48 atoms held, in a cell of 1.46 nm² by 22.5 Å, with a dipole correction. Its k-mesh is 3×3 for structures and 3×3 for energies, which are extrapolated from a Gaussian smearing of 0.2 eV. Each energy had a search for lower electronic states. rev-vdW-DF2's also tested for a magnet, and the other methods have spin only where it found one. In a bond or a structure the slab's atoms are marked (s) and the layer's (l), and z is from the slab's highest atom under the layer alone. Atoms count as bonded within 1.22 times the sum of their covalent radii plus 0.1 Å, and hollows of different stacking aren't told apart. Wavenumbers are with the slab held still, so by the reduced mass the stretch of a bond to one of its atoms is too low, by up to about half where that atom is much the lighter. The layer is held still too, so the stretch of a heavy atom's bond to one of its light atoms can be several times too low. The layer's copies are spectators, and whatever the equation names is added to them. Every structure has that same count, which stay whole on the slab but are arranged anew, and its energy is taken against the layer alone, as its own search arranged it, which needn't be the lowest way. What is added can squeeze the spectators into the rest of a small cell, which can cost more than on a wide face at this coverage. Only a metal atom that is added, bare or in a complex, may bond to spectators, and not if one of its ligands is their like. Any other bond to one counts as another species, and so as another step. Whether such a layer would form, or last at a process's temperature, isn't tested here.", "the_layer_alone_in_rev-vdW-DF2": {"copies_by_their_bonds": {"I to 2 Al": 4, "I to 1 Al": 4, "I to 3 Al": 3}, "it_rebuilds_the_face": "It moves atoms of the slab by up to about 1.6 Å."}, "known_errors": ["Against 9 binding energies of H, O and small molecules on Ru, Rh and Ir, derived from measurements, the mean absolute error was 0.33 eV (29% of the mean size) in rev-vdW-DF2, 0.49 (43%) in r²SCAN+rVV10, 0.33 (29%) in optB88-vdW and 0.29 (25%) in RPBE. In rev-vdW-DF2, all of them were too strong. RPBE's error is mostly that of NH₃ and two alkanes, which it binds too weakly or not at all. In rev-vdW-DF2, 7 differences between them of over 0.2 eV (0.61 on average) were 25% off, and 100% had the right sign. So rev-vdW-DF2 missed our pass mark (0.2 eV and 25%, with differences under 50% off and 85% right in sign). Trends between faces are barely tested. No measured case had a halogen, a precursor or a large ligand, or was on Mo or a compound.", "That check is of clean faces. Among spectators only two values were checked, water's binding among O on Ru and CO's barrier to burning among O on Rh (with 0.44 of a layer, against the measured 0.5), and the mean absolute error was 0.18 eV (20% of the mean size) in rev-vdW-DF2, 0.33 (37%) in r²SCAN+rVV10, 0.18 (21%) in optB88-vdW and 0.27 (30%) in RPBE. These are too few for a pass.", "A lower arrangement may exist. A fragment that is no step's reactant has seldom had such a start.", "Of 161 random states and tops on covered faces, a search twice as long from another seed found one lower by over 0.1 eV for 29 (18%), by 1.12 eV at most, and only a higher one for 25. It found one for 1 of the 2 that had none.", "In 14 random cases with no spin in the narrower cells, VASP's r²SCAN+rVV10 gave the saddles' heights over their two ends within 0.008 eV of this program's on average (1.0% of their mean size), and 0.04 eV at worst."], "search": "The learned potential PET-MAD relaxed 120 starts, and then 64 changes to the lowest. Some were set aside, as it bonded to a spectator (5 starts); a spectator rose out of contact with the slab (3 starts). Another learned potential relaxed the lowest again. DFT relaxed 5 of the proposed structures.", "reaction": "0.5 H2(g) → H*", "its_energy_eV": {"covered": {"rev-vdW-DF2": 0.03, "r²SCAN+rVV10": 0.01, "optB88-vdW": 0.11, "RPBE": 0.21, "range": "0.20 eV, of values near zero (0.10 eV without RPBE)", "signs": "too near zero to tell"}, "clean": {"rev-vdW-DF2": -0.09, "r²SCAN+rVV10": -0.07, "optB88-vdW": -0.14, "RPBE": -0.03}}, "rise_from_the_clean_face_eV": {"rev-vdW-DF2": 0.12, "r²SCAN+rVV10": 0.09, "optB88-vdW": 0.25, "RPBE": 0.24, "range": "0.16 eV, 91% of their mean size (0.16 eV without RPBE)", "signs": "agree"}, "in_rev-vdW-DF2": {"bonded": "H to 2 Al", "bonded_on_the_clean_face": "H to 1 Al", "bonds_to_the_slab_Å": {"H1–Al(s)": [1.69, 1.72]}, "bader_charge_e": -0.84, "work_function_eV": {"the_layer_alone": 4.92, "with_it": 4.98}, "wavenumbers_cm-1": "447 597 1762", "to_the_nearest_spectators_Å": ["H1–I(l) 3.11", "H1–I(l) 3.18", "H1–I(l) 3.39"], "structure_Å": "H1 0.00 0.00 -0.06; Al(s) -1.23 -1.15 -0.17; Al(s) 1.09 1.32 -0.18; I(l) 0.49 2.07 2.21; I(l) -1.49 -1.34 2.42; I(l) 2.15 -1.45 2.12"}, "notes_on_the_results": {"doubts": ["H*, with the layer, moves an atom of the slab by about 0.77 Å, so it doesn't simply lie on the face as that was cut."]}, "run_times": ["a search for a fragment's layers with the learned potential PET-MAD (104 atoms): 2,103 s on 16 vCPUs (AMD EPYC).", "anneals by molecular dynamics, and relaxations with a learned potential, and not DFT (99 atoms): 122 s on one shared H100.", "relaxations with a learned potential, and not DFT, 2 runs (99 to 100 atoms): 1 to 2 s each on one shared H100.", "rev-vdW-DF2 relaxation of a slab in our DFT code, 10 runs (99 to 100 atoms): 99 to 293 s each on 16 vCPUs (AMD EPYC, Intel Xeon).", "rev-vdW-DF2 single point on a slab in our DFT code, with a search for lower electronic states, 4 runs (99 to 100 atoms): 75 to 418 s each on 16 vCPUs (AMD EPYC).", "a search for a fragment's poses with the learned potential PET-MAD (89 atoms): 40 s on 16 vCPUs (AMD EPYC).", "a search for a fragment's poses among spectators with the learned potential PET-MAD (100 atoms): 1,192 s on 16 vCPUs (Intel Xeon).", "r²SCAN+rVV10 single point on a slab in our DFT code, with a search for lower electronic states, 2 runs (99 to 100 atoms): 222 to 231 s each on 16 vCPUs (AMD EPYC, Intel Xeon).", "optB88-vdW single point on a slab in our DFT code, with a search for lower electronic states, 2 runs (99 to 100 atoms): 55 to 66 s each on 16 vCPUs (AMD EPYC).", "RPBE single point on a slab in our DFT code, with a search for lower electronic states, 2 runs (99 to 100 atoms): 32 to 47 s each on 16 vCPUs (AMD EPYC).", "rev-vdW-DF2 force constants of an adsorbate by finite differences in our DFT code (100 atoms): 146 s on 16 vCPUs (AMD EPYC)."]}